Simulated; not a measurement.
{"formula": "Fr2NiF5", "space_group": "P4/mmm", "property": "band gap", "method": {"name": "HSE06, without phonons or spin–orbit coupling, but for the values that name the coupling", "program": "dft", "known_error": "In our tests on 44 magnetic insulators of 3d metals, HSE06 missed the measured gap, mostly an edge of absorption, by 0.7 eV on average, and was usually too wide."}, "notes": ["Whether the gap is direct is judged in the zone of the magnetic cell, which is twice as large as the crystal's primitive cell and folds its bands.", "Excitations within a partly filled d shell can absorb light far below this gap.", "That is with the moments along c, and is only an estimate, since a magnet's band edges may be other states in the two methods.", "The remaining notes are on the crystal's structure and ground state.", "Nearly all the compounds of Fr from which the hull is built are copies of like elements' compounds, so a missing competing phase is likelier than usual.", "r²SCAN+U can choose the wrong magnetic order, or give one to a crystal that really has none."], "values": {"band_gap_eV": 3.61, "gap_type": "direct", "least_direct_gap_eV": 3.61, "band_gap_with_spin_orbit_eV": 3.61, "sizes_of_the_largest_moments_within_atomic_spheres_μB": {"Ni": 0.86}}, "structure": {"cell": {"a": 6.543, "c": 4.151}, "sites": [["Fr", "2e", 0, 0.5, 0.5], ["Ni", "1a", 0, 0, 0], ["F", "1b", 0, 0, 0.5], ["F", "4j", 0.1962, 0.1962, 0]], "relaxed_in": "r²SCAN+U (U = 2.4 eV on Ni)", "starting_structure": "a guess, made by putting other elements into another crystal's structure, with its cell estimated from like compounds, by learned potentials and a fit to DFT's volumes"}, "ground_state": {"method": "r²SCAN+U", "program": "dft", "energy_above_hull_meV_per_atom": 0, "band_gap_eV": 1.86, "band_gap_with_spin_orbit_eV": 1.86, "magnetic_order": "antiferromagnetic"}, "notes_on_the_results": {"notes": ["Spin–orbit coupling doesn't change the gap in r²SCAN+U on this structure, and so is taken not to change HSE06's."]}, "run_times": {"this_property": ["HSE06 single point with band energies (16 atoms, 18 k-points, bands at 4 k-points, spin-polarised): 12 s on 32 vCPUs (AMD EPYC)."]}}